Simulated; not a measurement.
{"formula": "BaPt5Ge3", "space_group": "Cmcm", "property": "optical response and colour of a metal", "method": {"name": "r²SCAN", "program": "dft", "known_error": "In our tests on 21 metals, its reflectance near 633 nm missed the measured one by 4 percentage points in the median, but by 19 to 28 in copper, TiN and AuAl₂, and in an earlier test by 38 in VN."}, "notes": ["The spectrum is that of independent particles, without local fields or spin–orbit coupling. The free electrons' damping isn't calculated, but taken as 0.1 eV. The transitions between bands are smeared by 0.1 eV, and their lifetimes, which would smooth peaks and dips, are left out.", "A reflectance is a flat surface's at normal incidence, and the colour is that of its mirror reflection in daylight. They and ε are means over polarisations. The film is free-standing and has that mean ε, and the sunlight is AM1.5G. The sphere is far smaller than the wavelength, and a value for a range is a mean over photon energy.", "The lowest plasmon is taken as the first energy at which ε₁ rises through zero with an ε₂ under 2, or under 5 if that zero is sharp. The strongest peak of energy loss can lie far higher. Over 8 eV ε₁ often grazes zero, so the plasmon can be many eV wide, and another zero could have counted. Its energy hasn't been tested against measurement."], "structure": {"cell": {"a": 4.028, "b": 12.998, "c": 12.972}, "sites": [["Ba", "4c", 0, 0.1582, 0.25], ["Pt", "4a", 0, 0, 0], ["Pt", "8f", 0, 0.2023, 0.5728], ["Pt", "8f", 0, 0.4496, 0.1443], ["Ge", "4c", 0, 0.8864, 0.25], ["Ge", "8f", 0, 0.3824, 0.5381]], "relaxed_in": "r²SCAN", "starting_structure": "a calculated one from the Alexandria database"}, "values": {"unscreened_plasma_energy_of_free_electrons_eV": 3.03, "least_unscreened_plasma_energy_over_polarisations_eV": 2.29, "polarisation_of_plasmon_and_onset": "along a", "lowest_plasmon_eV": 13.02, "interband_onset_eV": null, "reflectance_percent": {"450 nm": 46, "550 nm": 50, "633 nm": 52, "650 nm": 53}, "permittivity_at_633_nm": {"ε1": 0.0, "ε2": 18}, "interband_ε2": {"0.5 eV": 45, "0.75 eV": 39, "1 eV": 29, "1.25 eV": 25, "1.5 eV": 24, "2 eV": 17, "3 eV": 12, "5 eV": 7.4}, "colour_CIELAB": {"L*": 76, "a*": 0, "b*": 3, "C*": 3}, "sunlight_absorbed_by_an_opaque_piece_percent": 46, "daylight_through_a_10_nm_film_percent": 27, "width_of_hyperbolic_range_eV": 0.0, "absorption_of_a_small_sphere_in_water_um2_per_um3": {"400 to 700 nm": 17, "700 to 1350 nm": 5.5}, "mean_interband_ε2_from_800_to_2500_nm": 31}, "ground_state": {"method": "r²SCAN", "program": "dft", "energy_above_hull_meV_per_atom": 0, "magnetic_order": "none"}, "notes_on_the_results": {"notes": ["The free electrons' plasma energy is 3.03 eV (3.6 along a, 2.3 along b and 3.1 along c). The plasmon is given for light polarised along a, where the crystal conducts best. That polarisation's ε₁ first rises through zero at 1.44 eV, but with an ε₂ of 19 that is too damped to count as a plasmon. The lowest zero that is sharp, or has little loss, is the plasmon at 13.02 eV.", "For light polarised along a, the ε₂ of the transitions between bands is already over 1 at 0.3 eV, the lowest energy that is looked at, so no onset is given. A clear window, in which it stays under 1 just above the plasmon, is looked for only where the plasmon lies under 5 eV.", "At 633 nm, by axis, ε is 0.41 + 17i along a, −2.7 + 20i along b and 2.3 + 16i along c. Depending on the polarisation, it reflects 51% along a, 56% along b and 48% along c, a contrast of 8 points.", "The absorption of a small sphere of it in water has no strong, clear peak between 0.5 and 5 eV, but rises to 51 μm² per μm³ by 5 eV. The sphere's plasmon needs ε₁ near −3.5 and a small ε₂.", "From 1.48 eV to 3.83 eV, ε₁ is negative for one polarisation and positive for another, and that is the widest of several such stretches. But to count as hyperbolic it has to be larger in size than ε₂ in both, and no such range is 0.05 eV wide. Within that stretch it comes nearest at 2.88 eV, where ε is −2.4 + 12i along a, 0.77 + 14i along b and 2.3 + 11i along c."]}, "run_times": {"this_property": ["r²SCAN single point with independent-particle optics (18 atoms, 192 k-points, 303 bands, k·p interpolation between the k-points): 4.0 min on 16 vCPUs (AMD EPYC)."]}}